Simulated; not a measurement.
{"pair": "K–Lu", "atomic_numbers": [19, 71], "series": ["Short-range repulsion between K and another atom", "Short-range repulsion between Lu and another atom"], "about": "The energy of two neutral atoms as they're pushed together, over that of the separate atoms in the same method. It sets how an ion scatters and slows in plasma etching, sputtering and implantation. Each value is that of the lowest electronic state found with the nuclei at rest. A real collision can be too fast to stay in that state, and can eject electrons, and in a solid the neighbours change the last few eV.", "method": "All-electron calculations in PySCF, spin-unrestricted, with scalar relativity (spin-free X2C), Gaussian nuclei, density fitting and no spin–orbit coupling. The basis is Dyall's uncontracted all-electron triple-zeta one, to which we added even-tempered diffuse functions, and d and f functions in its gaps. It has no counterpoise correction. Of the functionals, r²SCAN is the main one, and only ωB97M-V has a term for dispersion.", "search": "At each distance r²SCAN searched the spins and the numbers of filled σ, π, δ and φ orbitals, in the like double-zeta basis, with real orbitals and the symmetry C2v. It moved one electron at a time, tried the neighbouring distances' configurations and orbitals, and tried opposite spins on the two atoms. The other methods ranked up to twelve of its configurations within 2 eV of its lowest, in that basis. Its own lowest few and each of theirs were then run in the triple-zeta basis, where each method gives its lowest. They all start from r²SCAN's orbitals, so they can miss a state that it puts higher or lacks, as where Hartree–Fock would part the two spins further, or slide into another of the same symmetry. No solution's stability was tested, so one may be a saddle point, and too high. For each free atom, up to eight within 2 eV were run in every method. A d-block atom was also run from every high-spin filling of its s and d orbitals, and of their hybrids. Under about 100 eV, Hartree–Fock then made a like search of its own for the pair, and gives the lower of its two results. MP2 and CCSD(T) weren't run on that search's states.", "correlated_methods": "CCSD(T) is unrestricted MP2 in the triple-zeta basis, plus the difference between CCSD(T) and MP2 in the double-zeta one, without its highest empty orbitals. For the pair it's the lowest over the configurations that are lowest in r²SCAN, ωB97M-V or MP2. A run with an amplitude over 0.6 has broken down, and isn't counted, for the pair or for an atom. CCSD(T) also needs the same Hartree–Fock determinant in both bases. So under 100 eV it isn't given where a jump in the difference between their MP2 correlation energies suggests otherwise, as at about 0.2% of points. MP2 and CCSD(T) correlate the outer 34 of the 90 electrons, and are given only at distances where a gap still lies between those and the rest. In MP2 tests of four heavy pairs that freeze shallow shells, that raised the repulsion by up to 4% at 20 to 110 eV, and by up to 16% at a few eV.", "formulas": "ZBL, Kr–C and Molière aren't calculations of this pair. They're the general screened Coulomb formulas that simulators of sputtering and implantation use, with the last two on Firsov's screening length, as in SDTrimSP's manual (Mutzke et al., report IPP 2019-02).", "numerical_checks": "A sample of 89 pairs was searched again, about twice as widely. Atoms with open d shells are the hardest to search, and there is one such atom in 39 of those pairs, and two in 14. Of the sample's 1845 distances, the second search was over 0.05 eV lower at 5 (at worst by 0.08 eV, for Mg–La at 2.2 Å, or 4% of its energy of 2.11 eV), and the first at 4 (at worst by 0.12 eV, for Br–Zr at 2 Å, or 7.1% of its energy of -1.67 eV). At 24 test geometries of 12 pairs, a much finer grid, exact integrals on the same density, and dropping fewer nearly dependent functions each moved r²SCAN's repulsion by at most 0.004 eV, and at most 0.7%.", "lab_check": "This sort of pair hasn't been checked against measurements, which we have only for pairs of noble gases. Pairs of noble gases missed our check against 26 curves of 14 pairs, which were fitted to the scattering of fast beams between 1954 and 1974, and mostly come from one review (Leonas, Sov. Phys. Usp. 15, 266 (1973)). At the middles of those curves, from 0.4 to 78 eV, r²SCAN's closest approach is off by a mean 5.4% (the mark was 5%, the signed mean is +3.7% and the worst 13%), CCSD(T)'s by 5.4% and the ZBL formula's by 9.7%. In its changes between pairs, of a mean 0.61 Å, r²SCAN is off by 21% (the mark was a third), with the right sign in 219 of the 222 over 0.1 Å.", "free_atoms_in_r²SCAN": {"K": {"spin": 1, "highest_filled_level_eV": -2.59}, "Lu": {"spin": 1, "highest_filled_level_eV": -2.62}}, "energies_eV": [{"distance_Å": 0.3, "r²SCAN": 7806.0, "LDA": 7790.6, "PBE0": 7803.2, "ωB97M-V": 7807.8, "Hartree–Fock": 7809.3, "ZBL": 8508.6, "Kr–C": 7998.4, "Molière": 8461.1}, {"distance_Å": 0.35, "r²SCAN": 5200.3, "LDA": 5187.6, "PBE0": 5197.9, "ωB97M-V": 5202.1, "Hartree–Fock": 5201.5, "ZBL": 5717.4, "Kr–C": 5362.9, "Molière": 5930.9}, {"distance_Å": 0.4, "r²SCAN": 3584.8, "LDA": 3573.7, "PBE0": 3582.9, "ωB97M-V": 3586.8, "Hartree–Fock": 3586.5, "ZBL": 3975.2, "Kr–C": 3712.3, "Molière": 4288.1}, {"distance_Å": 0.45, "r²SCAN": 2508.6, "LDA": 2499.3, "PBE0": 2507.1, "ωB97M-V": 2510.3, "Hartree–Fock": 2509.8, "MP2": 2508.7, "CCSD(T)": 2509.1, "ZBL": 2840.6, "Kr–C": 2636.6, "Molière": 3169.4}, {"distance_Å": 0.5, "r²SCAN": 1787.4, "LDA": 1779.7, "PBE0": 1786.5, "ωB97M-V": 1789.1, "Hartree–Fock": 1788.6, "MP2": 1786.1, "CCSD(T)": 1787.0, "ZBL": 2075.6, "Kr–C": 1913.0, "Molière": 2381.0}, {"distance_Å": 0.6, "r²SCAN": 973.8, "LDA": 967.8, "PBE0": 973.7, "ωB97M-V": 975.7, "Hartree–Fock": 976.9, "MP2": 971.8, "CCSD(T)": 973.6, "ZBL": 1167.6, "Kr–C": 1060.1, "Molière": 1390.6}, {"distance_Å": 0.7, "r²SCAN": 573.1, "LDA": 568.0, "PBE0": 573.5, "ωB97M-V": 575.2, "Hartree–Fock": 578.4, "MP2": 571.3, "CCSD(T)": 573.7, "ZBL": 692.1, "Kr–C": 619.3, "Molière": 838.3}, {"distance_Å": 0.8, "r²SCAN": 349.0, "LDA": 344.6, "PBE0": 349.9, "ωB97M-V": 351.3, "Hartree–Fock": 356.5, "MP2": 346.9, "CCSD(T)": 350.3, "ZBL": 426.6, "Kr–C": 376.1, "Molière": 516.5}, {"distance_Å": 0.9, "r²SCAN": 217.4, "LDA": 213.6, "PBE0": 218.5, "ωB97M-V": 219.7, "Hartree–Fock": 226.0, "MP2": 214.6, "CCSD(T)": 218.7, "ZBL": 271.0, "Kr–C": 235.1, "Molière": 323.4}, {"distance_Å": 1.0, "r²SCAN": 140.3, "LDA": 137.4, "PBE0": 141.7, "ωB97M-V": 142.9, "Hartree–Fock": 148.2, "MP2": 138.4, "CCSD(T)": 142.1, "ZBL": 176.6, "Kr–C": 150.1, "Molière": 205.1}, {"distance_Å": 1.1, "r²SCAN": 92.41, "LDA": 89.94, "PBE0": 93.86, "ωB97M-V": 94.77, "Hartree–Fock": 101.1, "MP2": 90.89, "CCSD(T)": 94.41, "ZBL": 117.5, "Kr–C": 97.43, "Molière": 131.4}, {"distance_Å": 1.2, "r²SCAN": 62.4, "LDA": 60.31, "PBE0": 63.75, "ωB97M-V": 64.54, "Hartree–Fock": 70.31, "MP2": 61.6, "CCSD(T)": 64.46, "ZBL": 79.77, "Kr–C": 64.03, "Molière": 84.84}, {"distance_Å": 1.3, "r²SCAN": 43.16, "LDA": 41.35, "PBE0": 44.37, "ωB97M-V": 45.05, "Hartree–Fock": 50.03, "MP2": 42.91, "CCSD(T)": 45.17, "ZBL": 55.09, "Kr–C": 42.5, "Molière": 55.18}, {"distance_Å": 1.4, "r²SCAN": 30.35, "LDA": 28.71, "PBE0": 31.27, "ωB97M-V": 31.89, "Hartree–Fock": 36.11, "MP2": 30.44, "CCSD(T)": 32.19, "ZBL": 38.66, "Kr–C": 28.42, "Molière": 36.1}, {"distance_Å": 1.5, "r²SCAN": 21.44, "LDA": 20.0, "PBE0": 22.22, "ωB97M-V": 22.78, "Hartree–Fock": 26.38, "MP2": 21.95, "CCSD(T)": 23.07, "ZBL": 27.52, "Kr–C": 19.13, "Molière": 23.74}, {"distance_Å": 1.6, "r²SCAN": 15.29, "LDA": 13.97, "PBE0": 15.93, "ωB97M-V": 16.45, "Hartree–Fock": 19.47, "MP2": 15.71, "CCSD(T)": 16.72, "ZBL": 19.86, "Kr–C": 12.95, "Molière": 15.68}, {"distance_Å": 1.8, "r²SCAN": 7.974, "LDA": 6.897, "PBE0": 8.356, "ωB97M-V": 8.73, "Hartree–Fock": 10.84, "MP2": 8.288, "CCSD(T)": 8.935, "ZBL": 10.71, "Kr–C": 6.004, "Molière": 6.922}, {"distance_Å": 2.0, "r²SCAN": 4.211, "LDA": 3.472, "PBE0": 4.523, "ωB97M-V": 4.733, "Hartree–Fock": 6.324, "MP2": 5.052, "CCSD(T)": 4.916, "ZBL": 6.01, "Kr–C": 2.822, "Molière": 3.093}, {"distance_Å": 2.2, "r²SCAN": 2.229, "LDA": 1.743, "PBE0": 2.501, "ωB97M-V": 2.666, "Hartree–Fock": 3.653, "MP2": 3.104, "CCSD(T)": 2.79, "ZBL": 3.478, "Kr–C": 1.34, "Molière": 1.396}, {"distance_Å": 2.4, "r²SCAN": 1.143, "LDA": 0.828, "PBE0": 1.387, "ωB97M-V": 1.567, "Hartree–Fock": 2.15, "MP2": 2.006, "CCSD(T)": 1.62, "ZBL": 2.062, "Kr–C": 0.642, "Molière": 0.635}, {"distance_Å": 2.6, "r²SCAN": 0.516, "LDA": 0.312, "PBE0": 0.732, "ωB97M-V": 0.948, "Hartree–Fock": 1.242, "MP2": 1.354, "CCSD(T)": 0.932, "ZBL": 1.245, "Kr–C": 0.31, "Molière": 0.291}, {"distance_Å": 2.8, "r²SCAN": 0.154, "LDA": 0.025, "PBE0": 0.345, "ωB97M-V": 0.595, "Hartree–Fock": 0.672, "MP2": 0.948, "CCSD(T)": 0.521, "ZBL": 0.762, "Kr–C": 0.15, "Molière": 0.134}, {"distance_Å": 3.0, "r²SCAN": -0.034, "LDA": -0.109, "PBE0": 0.139, "ωB97M-V": 0.362, "Hartree–Fock": 0.322, "MP2": 0.574, "CCSD(T)": 0.274, "ZBL": 0.472, "Kr–C": 0.073, "Molière": 0.062}, {"distance_Å": 3.25, "r²SCAN": -0.103, "LDA": -0.332, "PBE0": -0.061, "ωB97M-V": 0.043, "Hartree–Fock": 0.1, "MP2": 0.258, "CCSD(T)": -0.043, "ZBL": 0.262, "Kr–C": 0.03, "Molière": 0.024}], "closest_approach": {"about": "The turning point of a head-on collision with that energy in the centre-of-mass frame, by interpolating each method's energies.", "values": [{"energy_eV": 1, "distance_Å": {"r²SCAN": 2.437, "LDA": 2.352, "PBE0": 2.505, "ωB97M-V": 2.578, "Hartree–Fock": 2.674, "MP2": 2.773, "CCSD(T)": 2.575, "ZBL": 2.689, "Kr–C": 2.279, "Molière": 2.284}, "formulas'_errors_in_%_of_r²SCAN's_distance": {"ZBL": 10.3, "Kr–C": -6.5, "Molière": -6.3}, "of_the_methods_but_Hartree–Fock": {"spread_in_%_of_r²SCAN's_distance": 17.3, "against_ZBL": "they disagree on the sign"}}, {"energy_eV": 3, "distance_Å": {"r²SCAN": 2.107, "LDA": 2.043, "PBE0": 2.138, "ωB97M-V": 2.158, "Hartree–Fock": 2.274, "MP2": 2.215, "CCSD(T)": 2.174, "ZBL": 2.256, "Kr–C": 1.984, "Molière": 2.008}, "formulas'_errors_in_%_of_r²SCAN's_distance": {"ZBL": 7.1, "Kr–C": -5.9, "Molière": -4.7}, "of_the_methods_but_Hartree–Fock": {"spread_in_%_of_r²SCAN's_distance": 8.2, "against_ZBL": "all stop the atoms closer together"}}, {"energy_eV": 10, "distance_Å": {"r²SCAN": 1.73, "LDA": 1.694, "PBE0": 1.743, "ωB97M-V": 1.756, "Hartree–Fock": 1.829, "MP2": 1.737, "CCSD(T)": 1.763, "ZBL": 1.823, "Kr–C": 1.667, "Molière": 1.71}, "formulas'_errors_in_%_of_r²SCAN's_distance": {"ZBL": 5.4, "Kr–C": -3.6, "Molière": -1.2}, "of_the_methods_but_Hartree–Fock": {"spread_in_%_of_r²SCAN's_distance": 4.0, "against_ZBL": "all stop the atoms closer together"}}, {"energy_eV": 30, "distance_Å": {"r²SCAN": 1.403, "LDA": 1.388, "PBE0": 1.412, "ωB97M-V": 1.418, "Hartree–Fock": 1.459, "MP2": 1.404, "CCSD(T)": 1.421, "ZBL": 1.474, "Kr–C": 1.386, "Molière": 1.444}, "formulas'_errors_in_%_of_r²SCAN's_distance": {"ZBL": 5.1, "Kr–C": -1.2, "Molière": 2.9}, "of_the_methods_but_Hartree–Fock": {"spread_in_%_of_r²SCAN's_distance": 2.4, "against_ZBL": "all stop the atoms closer together"}}, {"energy_eV": 100, "distance_Å": {"r²SCAN": 1.081, "LDA": 1.074, "PBE0": 1.084, "ωB97M-V": 1.087, "Hartree–Fock": 1.103, "MP2": 1.077, "CCSD(T)": 1.086, "ZBL": 1.141, "Kr–C": 1.094, "Molière": 1.162}, "formulas'_errors_in_%_of_r²SCAN's_distance": {"ZBL": 5.6, "Kr–C": 1.2, "Molière": 7.6}, "of_the_methods_but_Hartree–Fock": {"spread_in_%_of_r²SCAN's_distance": 1.1, "against_ZBL": "all stop the atoms closer together"}}, {"energy_eV": 300, "distance_Å": {"r²SCAN": 0.831, "LDA": 0.828, "PBE0": 0.832, "ωB97M-V": 0.833, "Hartree–Fock": 0.837, "MP2": 0.83, "CCSD(T)": 0.832, "ZBL": 0.877, "Kr–C": 0.847, "Molière": 0.916}, "formulas'_errors_in_%_of_r²SCAN's_distance": {"ZBL": 5.5, "Kr–C": 1.9, "Molière": 10.2}, "of_the_methods_but_Hartree–Fock": {"spread_in_%_of_r²SCAN's_distance": 0.5, "against_ZBL": "all stop the atoms closer together"}}, {"energy_eV": 1000, "distance_Å": {"r²SCAN": 0.595, "LDA": 0.594, "PBE0": 0.595, "ωB97M-V": 0.596, "Hartree–Fock": 0.596, "MP2": 0.595, "CCSD(T)": 0.595, "ZBL": 0.629, "Kr–C": 0.61, "Molière": 0.665}, "formulas'_errors_in_%_of_r²SCAN's_distance": {"ZBL": 5.6, "Kr–C": 2.5, "Molière": 11.6}, "of_the_methods_but_Hartree–Fock": {"spread_in_%_of_r²SCAN's_distance": 0.2, "against_ZBL": "all stop the atoms closer together"}}, {"energy_eV": 3000, "distance_Å": {"r²SCAN": 0.4247, "LDA": 0.4242, "PBE0": 0.4246, "ωB97M-V": 0.4247, "Hartree–Fock": 0.4247, "ZBL": 0.4416, "Kr–C": 0.4307, "Molière": 0.4594}, "formulas'_errors_in_%_of_r²SCAN's_distance": {"ZBL": 4.0, "Kr–C": 1.4, "Molière": 8.2}, "of_the_methods_but_Hartree–Fock": {"spread_in_%_of_r²SCAN's_distance": 0.1, "against_ZBL": "all stop the atoms closer together"}}]}, "momentum_transfer_cross_section": {"about": "The classical scattering integral of 1 − cos θ over the impact area, at that energy in the centre-of-mass frame, by our own quadrature. A calculated curve counts only where it's positive, so the pair's attraction is left out. The nuclear stopping is the energy that the moving atom loses to one at rest, integrated over the impact area, and so is that area times half its loss in a head-on collision. It's for the elements' mean masses, and leaves out electronic stopping.", "values": [{"energy_eV": 100, "area_Å²": {"r²SCAN": 4.3, "LDA": 4.25, "PBE0": 4.34, "ωB97M-V": 4.36, "Hartree–Fock": 4.54, "MP2": 4.26, "CCSD(T)": 4.36, "ZBL": 4.77, "Kr–C": 4.35, "Molière": 4.84}, "formulas'_errors_in_%_of_r²SCAN's_area": {"ZBL": 10.9, "Kr–C": 1.1, "Molière": 12.5}, "nuclear_stopping": {"K on Lu": {"energy_in_the_laboratory_eV": 122, "eV_Å²": {"r²SCAN": 157.0, "ZBL": 174.0}}, "Lu on K": {"energy_in_the_laboratory_eV": 548, "eV_Å²": {"r²SCAN": 704.0, "ZBL": 780.0}}}}, {"energy_eV": 300, "area_Å²": {"r²SCAN": 2.59, "LDA": 2.57, "PBE0": 2.6, "ωB97M-V": 2.61, "Hartree–Fock": 2.65, "MP2": 2.57, "CCSD(T)": 2.6, "ZBL": 2.89, "Kr–C": 2.69, "Molière": 3.11}, "formulas'_errors_in_%_of_r²SCAN's_area": {"ZBL": 11.5, "Kr–C": 3.8, "Molière": 19.9}, "nuclear_stopping": {"K on Lu": {"energy_in_the_laboratory_eV": 367, "eV_Å²": {"r²SCAN": 284.0, "ZBL": 317.0}}, "Lu on K": {"energy_in_the_laboratory_eV": 1643, "eV_Å²": {"r²SCAN": 1270.0, "ZBL": 1420.0}}}}, {"energy_eV": 1000, "area_Å²": {"r²SCAN": 1.39, "LDA": 1.38, "PBE0": 1.39, "ωB97M-V": 1.39, "Hartree–Fock": 1.39, "MP2": 1.38, "CCSD(T)": 1.39, "ZBL": 1.54, "Kr–C": 1.45, "Molière": 1.72}, "formulas'_errors_in_%_of_r²SCAN's_area": {"ZBL": 11.3, "Kr–C": 4.8, "Molière": 24.2}, "nuclear_stopping": {"K on Lu": {"energy_in_the_laboratory_eV": 1223, "eV_Å²": {"r²SCAN": 506.0, "ZBL": 564.0}}, "Lu on K": {"energy_in_the_laboratory_eV": 5475, "eV_Å²": {"r²SCAN": 2270.0, "ZBL": 2520.0}}}}, {"energy_eV": 3000, "area_Å²": {"r²SCAN": 0.723, "LDA": 0.721, "PBE0": 0.723, "ωB97M-V": 0.723, "Hartree–Fock": 0.723, "ZBL": 0.795, "Kr–C": 0.754, "Molière": 0.881}, "formulas'_errors_in_%_of_r²SCAN's_area": {"ZBL": 10.0, "Kr–C": 4.3, "Molière": 21.9}, "nuclear_stopping": {"K on Lu": {"energy_in_the_laboratory_eV": 3670, "eV_Å²": {"r²SCAN": 792.0, "ZBL": 872.0}}, "Lu on K": {"energy_in_the_laboratory_eV": 16425, "eV_Å²": {"r²SCAN": 3550.0, "ZBL": 3900.0}}}}]}, "electronic_states": {"about": "In r²SCAN. The screening is the energy as a share of the bare nuclei's repulsion. The spin is the excess of electrons with one spin over those with the other, or 2S. Where S² is well over S(S + 1), the determinant mixes several spin states, and its spin needn't be the true ground state's. Other methods' spins are given where their lowest configuration's differs. A dipole is positive if the second atom's end is. The next configuration's energy is over the lowest's, and is given only where one that was run lies within 1 eV. It has to differ in its numbers of σ, π, δ or φ electrons, or of doubly filled orbitals.", "values": [{"distance_Å": 0.3, "screening": 0.121, "electrons": "33 σ, 37 π, 16 δ, 4 φ", "spin": 2, "S²": 2.01, "highest_filled_level_eV": -3.51, "dipole_D": -1.53, "next_configuration_eV": 0.64, "starts_tried": 11}, {"distance_Å": 0.35, "screening": 0.0937, "electrons": "33 σ, 37 π, 16 δ, 4 φ", "spin": 2, "S²": 2.01, "highest_filled_level_eV": -3.55, "dipole_D": -3.08, "next_configuration_eV": 0.12, "starts_tried": 13}, {"distance_Å": 0.4, "screening": 0.0738, "electrons": "33 σ, 37 π, 16 δ, 4 φ", "spin": 2, "S²": 2.01, "highest_filled_level_eV": -3.25, "dipole_D": -2.12, "spin_in_other_methods": {"LDA": 0, "PBE0": 0, "ωB97M-V": 0}, "next_configuration_eV": 0.06, "starts_tried": 12}, {"distance_Å": 0.45, "screening": 0.0581, "electrons": "34 σ, 36 π, 16 δ, 4 φ", "spin": 0, "S²": 0.0, "highest_filled_level_eV": -3.94, "dipole_D": -2.46, "spin_in_other_methods": {"Hartree–Fock": 2}, "next_configuration_eV": 0.53, "starts_tried": 9}, {"distance_Å": 0.5, "screening": 0.046, "electrons": "34 σ, 36 π, 16 δ, 4 φ", "spin": 0, "S²": 0.0, "highest_filled_level_eV": -3.89, "dipole_D": -2.75, "spin_in_other_methods": {"Hartree–Fock": 2}, "next_configuration_eV": 0.51, "starts_tried": 8}, {"distance_Å": 0.6, "screening": 0.0301, "electrons": "34 σ, 36 π, 16 δ, 4 φ", "spin": 0, "S²": 0.0, "highest_filled_level_eV": -3.86, "dipole_D": -2.81, "spin_in_other_methods": {"Hartree–Fock": 2}, "next_configuration_eV": 0.36, "starts_tried": 11}, {"distance_Å": 0.7, "screening": 0.0207, "electrons": "34 σ, 36 π, 16 δ, 4 φ", "spin": 0, "S²": 0.0, "highest_filled_level_eV": -3.94, "dipole_D": -2.21, "spin_in_other_methods": {"Hartree–Fock": 2}, "next_configuration_eV": 0.29, "starts_tried": 11}, {"distance_Å": 0.8, "screening": 0.0144, "electrons": "34 σ, 36 π, 16 δ, 4 φ", "spin": 0, "S²": 0.0, "highest_filled_level_eV": -4.03, "dipole_D": -1.01, "spin_in_other_methods": {"Hartree–Fock": 2}, "next_configuration_eV": 0.54, "starts_tried": 15}, {"distance_Å": 0.9, "screening": 0.0101, "electrons": "34 σ, 36 π, 16 δ, 4 φ", "spin": 0, "S²": 0.0, "highest_filled_level_eV": -4.13, "dipole_D": 0.12, "spin_in_other_methods": {"Hartree–Fock": 4}, "next_configuration_eV": 0.82, "starts_tried": 18}, {"distance_Å": 1.0, "screening": 0.00722, "electrons": "35 σ, 36 π, 15 δ, 4 φ", "spin": 2, "S²": 2.01, "highest_filled_level_eV": -3.98, "dipole_D": -0.89, "spin_in_other_methods": {"Hartree–Fock": 6}, "next_configuration_eV": 0.54, "starts_tried": 24}, {"distance_Å": 1.1, "screening": 0.00523, "electrons": "36 σ, 36 π, 14 δ, 4 φ", "spin": 0, "S²": 1.01, "highest_filled_level_eV": -4.02, "dipole_D": -0.37, "spin_in_other_methods": {"LDA": 2, "PBE0": 2, "ωB97M-V": 2, "Hartree–Fock": 6, "MP2": 2, "CCSD(T)": 2}, "next_configuration_eV": 0.6, "starts_tried": 19}, {"distance_Å": 1.2, "screening": 0.00385, "electrons": "36 σ, 36 π, 14 δ, 4 φ", "spin": 0, "S²": 1.01, "highest_filled_level_eV": -3.17, "dipole_D": 0.04, "spin_in_other_methods": {"LDA": 2, "PBE0": 2, "ωB97M-V": 2, "Hartree–Fock": 2, "MP2": 2, "CCSD(T)": 2}, "next_configuration_eV": 0.57, "starts_tried": 18}, {"distance_Å": 1.3, "screening": 0.00289, "electrons": "36 σ, 36 π, 14 δ, 4 φ", "spin": 0, "S²": 1.01, "highest_filled_level_eV": -2.69, "dipole_D": 0.06, "spin_in_other_methods": {"LDA": 2, "PBE0": 2, "ωB97M-V": 2, "Hartree–Fock": 2, "MP2": 2, "CCSD(T)": 2}, "next_configuration_eV": 0.29, "starts_tried": 17}, {"distance_Å": 1.4, "screening": 0.00219, "electrons": "36 σ, 36 π, 14 δ, 4 φ", "spin": 0, "S²": 1.01, "highest_filled_level_eV": -2.43, "dipole_D": -0.17, "spin_in_other_methods": {"LDA": 2, "PBE0": 2, "ωB97M-V": 2, "Hartree–Fock": 2, "MP2": 2, "CCSD(T)": 2}, "next_configuration_eV": 0.01, "starts_tried": 20}, {"distance_Å": 1.5, "screening": 0.00166, "electrons": "36 σ, 37 π, 13 δ, 4 φ", "spin": 2, "S²": 2.01, "highest_filled_level_eV": -2.61, "dipole_D": -1.42, "next_configuration_eV": 0.27, "starts_tried": 20}, {"distance_Å": 1.6, "screening": 0.00126, "electrons": "36 σ, 37 π, 13 δ, 4 φ", "spin": 2, "S²": 2.01, "highest_filled_level_eV": -2.52, "dipole_D": -2.07, "next_configuration_eV": 0.12, "starts_tried": 19}, {"distance_Å": 1.8, "screening": 0.000739, "electrons": "36 σ, 38 π, 12 δ, 4 φ", "spin": 2, "S²": 2.04, "highest_filled_level_eV": -2.19, "dipole_D": -3.44, "next_configuration_eV": 0.09, "starts_tried": 18}, {"distance_Å": 2.0, "screening": 0.000434, "electrons": "36 σ, 38 π, 12 δ, 4 φ", "spin": 2, "S²": 2.02, "highest_filled_level_eV": -2.21, "dipole_D": -3.62, "next_configuration_eV": 0.33, "starts_tried": 16}, {"distance_Å": 2.2, "screening": 0.000252, "electrons": "36 σ, 38 π, 12 δ, 4 φ", "spin": 2, "S²": 2.06, "highest_filled_level_eV": -2.42, "dipole_D": -4.14, "next_configuration_eV": 0.49, "starts_tried": 16}, {"distance_Å": 2.4, "screening": 0.000141, "electrons": "36 σ, 38 π, 12 δ, 4 φ", "spin": 2, "S²": 2.09, "highest_filled_level_eV": -2.46, "dipole_D": -4.49, "next_configuration_eV": 0.54, "starts_tried": 16}, {"distance_Å": 2.6, "screening": 6.91e-05, "electrons": "36 σ, 38 π, 12 δ, 4 φ", "spin": 2, "S²": 2.11, "highest_filled_level_eV": -2.4, "dipole_D": -4.66, "next_configuration_eV": 0.51, "starts_tried": 16}, {"distance_Å": 2.8, "screening": 2.22e-05, "electrons": "36 σ, 38 π, 12 δ, 4 φ", "spin": 2, "S²": 2.12, "highest_filled_level_eV": -2.31, "dipole_D": -4.78, "next_configuration_eV": 0.42, "starts_tried": 16}, {"distance_Å": 3.0, "screening": -5.27e-06, "electrons": "36 σ, 38 π, 12 δ, 4 φ", "spin": 2, "S²": 2.14, "highest_filled_level_eV": -2.21, "dipole_D": -4.94, "next_configuration_eV": 0.27, "starts_tried": 16}, {"distance_Å": 3.25, "screening": -1.72e-05, "electrons": "36 σ, 38 π, 12 δ, 4 φ", "spin": 2, "S²": 2.14, "highest_filled_level_eV": -2.1, "dipole_D": -5.27, "next_configuration_eV": 0.03, "starts_tried": 19}]}, "convergence_with_the_basis": [{"distance_Å": 0.45, "r²SCAN_eV": {"double_zeta": 2533.8, "triple_zeta": 2508.6, "quadruple_zeta": 2505.6}, "triple_over_quadruple_in_%": 0.1}, {"distance_Å": 0.8, "r²SCAN_eV": {"double_zeta": 357.2, "triple_zeta": 349.0, "quadruple_zeta": 348.1}, "triple_over_quadruple_in_%": 0.3}, {"distance_Å": 1.4, "r²SCAN_eV": {"double_zeta": 30.87, "triple_zeta": 30.35, "quadruple_zeta": 30.15}, "triple_over_quadruple_in_%": 0.7}, {"distance_Å": 2.2, "r²SCAN_eV": {"double_zeta": 2.262, "triple_zeta": 2.229, "quadruple_zeta": 2.219}, "triple_over_quadruple_in_%": 0.5}], "against_VASP": {"about": "How close VASP's PAW files can come. These are other runs than those above: r²SCAN without spin and with Fermi smearing of 0.3 eV, for the pair and its atoms, so that both codes treat spin and occupations alike. The values are free energies. VASP had its PBE-made files, a cubic box of 11 Å and the stated cutoff. Its error is against PySCF with all electrons, and includes those of its frozen cores, its overlapping spheres, its cutoff and its box, and that of PySCF's basis. The box's reached 3.5% in tests with Cs, at 3 eV. VASP's error is given as a percentage only where the all-electron repulsion is over 3 eV. A null is a run that didn't converge or finish, as VASP's may not where its spheres overlap far.", "values": [{"distance_Å": 1.0, "all_electrons_eV": 140.7, "VASP_eV": {"K_pv and Lu_3 at 400 eV": 151.3, "K_sv and Lu at 400 eV": 204.8, "K_sv_GW and Lu at 900 eV": 163.0}, "error_in_%": {"K_pv and Lu_3 at 400 eV": 7.6, "K_sv and Lu at 400 eV": 45.6, "K_sv_GW and Lu at 900 eV": 15.9}}, {"distance_Å": 1.1, "all_electrons_eV": 92.85, "VASP_eV": {"K_pv and Lu_3 at 400 eV": 109.1, "K_sv and Lu at 400 eV": 132.1, "K_sv_GW and Lu at 900 eV": 109.0}, "error_in_%": {"K_pv and Lu_3 at 400 eV": 17.5, "K_sv and Lu at 400 eV": 42.3, "K_sv_GW and Lu at 900 eV": 17.4}}, {"distance_Å": 1.2, "all_electrons_eV": 62.76, "VASP_eV": {"K_pv and Lu_3 at 400 eV": 79.21, "K_sv and Lu at 400 eV": 96.98, "K_sv_GW and Lu at 900 eV": 74.9}, "error_in_%": {"K_pv and Lu_3 at 400 eV": 26.2, "K_sv and Lu at 400 eV": 54.5, "K_sv_GW and Lu at 900 eV": 19.3}}, {"distance_Å": 1.3, "all_electrons_eV": 43.36, "VASP_eV": {"K_pv and Lu_3 at 400 eV": 57.4, "K_sv and Lu at 400 eV": 69.29, "K_sv_GW and Lu at 900 eV": 51.78}, "error_in_%": {"K_pv and Lu_3 at 400 eV": 32.4, "K_sv and Lu at 400 eV": 59.8, "K_sv_GW and Lu at 900 eV": 19.4}}, {"distance_Å": 1.4, "all_electrons_eV": 30.38, "VASP_eV": {"K_pv and Lu_3 at 400 eV": 41.25, "K_sv and Lu at 400 eV": 46.13, "K_sv_GW and Lu at 900 eV": 35.62}, "error_in_%": {"K_pv and Lu_3 at 400 eV": 35.8, "K_sv and Lu at 400 eV": 51.8, "K_sv_GW and Lu at 900 eV": 17.2}}, {"distance_Å": 1.5, "all_electrons_eV": 21.5, "VASP_eV": {"K_pv and Lu_3 at 400 eV": 29.4, "K_sv and Lu at 400 eV": 30.07, "K_sv_GW and Lu at 900 eV": 24.44}, "error_in_%": {"K_pv and Lu_3 at 400 eV": 36.7, "K_sv and Lu at 400 eV": 39.9, "K_sv_GW and Lu at 900 eV": 13.7}}, {"distance_Å": 1.6, "all_electrons_eV": 15.35, "VASP_eV": {"K_pv and Lu_3 at 400 eV": 20.82, "K_sv and Lu at 400 eV": 19.71, "K_sv_GW and Lu at 900 eV": 16.9}, "error_in_%": {"K_pv and Lu_3 at 400 eV": 35.6, "K_sv and Lu at 400 eV": 28.3, "K_sv_GW and Lu at 900 eV": 10.1}}, {"distance_Å": 1.8, "all_electrons_eV": 8.1, "VASP_eV": {"K_pv and Lu_3 at 400 eV": 10.41, "K_sv and Lu at 400 eV": 9.163, "K_sv_GW and Lu at 900 eV": 8.525}, "error_in_%": {"K_pv and Lu_3 at 400 eV": 28.5, "K_sv and Lu at 400 eV": 13.1, "K_sv_GW and Lu at 900 eV": 5.2}}, {"distance_Å": 2.0, "all_electrons_eV": 4.487, "VASP_eV": {"K_pv and Lu_3 at 400 eV": 5.366, "K_sv and Lu at 400 eV": 4.827, "K_sv_GW and Lu at 900 eV": 4.648}, "error_in_%": {"K_pv and Lu_3 at 400 eV": 19.6, "K_sv and Lu at 400 eV": 7.6, "K_sv_GW and Lu at 900 eV": 3.6}}, {"distance_Å": 2.2, "all_electrons_eV": 2.606, "VASP_eV": {"K_pv and Lu_3 at 400 eV": 2.946, "K_sv and Lu at 400 eV": 2.761, "K_sv_GW and Lu at 900 eV": 2.695}}]}, "run_times": ["a free atom's levels in PySCF, in r²SCAN and then Hartree–Fock, to choose its frozen core, 2 runs (1 atoms): 3 to 18 s each on 16 vCPUs (AMD EPYC).", "all-electron runs of a free atom in PySCF: a search of its configurations in r²SCAN, and then LDA, PBE0, ωB97M-V, Hartree–Fock, MP2 and CCSD(T), 2 runs (1 atoms): 12 to 193 s each on 16 vCPUs (AMD EPYC).", "all-electron runs of the pair at each distance in PySCF: a search of its configurations in r²SCAN, and then LDA, PBE0, ωB97M-V, Hartree–Fock, MP2 and CCSD(T) (2 atoms): 8,945 s on 32 vCPUs (AMD EPYC).", "a search of the pair's configurations, in all-electron Hartree–Fock in PySCF (2 atoms): 7,622 s on 16 vCPUs (AMD EPYC).", "all-electron runs of a free atom in PySCF, from each high-spin filling of its s and d orbitals: r²SCAN, LDA, PBE0, ωB97M-V, Hartree–Fock, MP2 and CCSD(T) (1 atoms): 280 s on 16 vCPUs (AMD EPYC).", "all-electron r²SCAN single points without spin in PySCF, of the pair and its atoms (2 atoms): 184 s on 16 vCPUs (AMD EPYC)."]}